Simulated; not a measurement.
{"film": "amorphous MgSiO₃", "guest": "Rh", "method": "Plane-wave PAW DFT in our DFT code, at Γ, in fixed periodic cells with one added atom of the guest. Many starts were proposed by a learned potential, and r²SCAN found every structure here, with a cutoff of 330 eV, coarse grids and a held total spin. Energies are single points at those structures, with a free spin and the program's search for lower electronic states, in r²SCAN, r²SCAN+rVV10 and PBEsol at 570 eV, and in HSE06 and DD-PBE0 at 510 eV. (The cutoffs are smooth, and the program's warnings quote their upper ends, 10% higher.) Another method may prefer another site, spin or path than r²SCAN's. DD-PBE0 is PBE0 with 1/ε∞ of exact exchange, here 0.4. A full shell with a wide gap was tested for a magnetic state only in r²SCAN. There is no spin–orbit coupling, and no thermal or zero-point term. A cell's highest filled and lowest empty Kohn–Sham levels are given where they lie at the guest, shifted for its images, which can put them outside the gap.", "cells": "The film is modelled by 5 periodic cells, with no surface, which were chosen from 8 for a low energy and a wide gap. They were quenched from the melt, with springs to keep hot anions from pairing: 5 by the learned potential NEP89, under 1 GPa, at a median of about 9 K/ps. The learned potential PET-MAD-S 1.6 then annealed each briefly and kept whichever of 210 or more local disturbances lowered it, and r²SCAN+rVV10 relaxed it to zero stress. This record uses 2 of them.", "check_against_measurements": "We found no measured energy of solution or charge level to check these against. Ten ions' bonds in silica, two silicate glasses and As₂Se₃ were a mean of 3.7% from those in X-ray absorption, and mostly too long, which missed our mark of 3%. The measured ions have compensating charges nearby, which these lack, and six are in a glass of another composition.", "known_errors": "Cells scatter by a median 0.14 eV, and in 10 trials another seed's first search moved the stablest energy by a mean of 0.15 eV (each about 6% of a typical one), and at worst by 0.65 eV. In cells four times as large, 9 energies at charge +1 moved by a mean of 0.02 eV (about 1%), 16 at +2 by 0.10 eV (2%), and 10 at higher charges by 0.25 eV (5%), and at worst by 0.53 eV. About a tenth of charged sites have a potential that is centred away from the guest, and can be further off. VASP's r²SCAN, at the same structures, differed from 21 energies of solution by a mean of 0.04 eV (1.5%). A search twice as hard found a site over 0.1 eV lower for 16 of 81 charges, and ended that much higher for 3. Real films have rarer and deeper sites, and other defects, than a few small cells do, and their density may differ.", "film_alone": {"atoms_in_a_cell": {"Mg": 22, "O": 66, "Si": 22}, "density_g_per_cm3": 2.81, "r²SCAN_permittivity_at_Γ_as_a_median_of_three_cells": {"static": 7.14, "optical": 2.53}, "gap_at_Γ_eV": {"r²SCAN": 4.49, "r²SCAN+rVV10": 4.39, "PBEsol": 3.8, "HSE06": 5.57, "DD-PBE0": 7.84}}, "definitions": "An energy of solution is that of moving one atom from its own crystal (fcc Rh, relaxed in each semilocal method on a dense mesh), or from the vacuum, to the lowest site found in a cell. Any electrons go to or from the middle of that method's gap. A real contact sets another Fermi level, and each eV higher adds the charge × 1 eV, so a negative energy needn't mean that the metal dissolves. A charge is the whole cell's, and needn't be the guest's oxidation state. Its images are corrected by Kumagai and Oba's scheme. Charges from −1 to +3 were tried. A learned potential relaxed over 100 starts in a cell, in its voids and its bonds, and at each charge r²SCAN relaxed the lowest few and some others. In cell 1 r²SCAN also started from low sites found there for Au, Pt, Ru and Ir. In cell 2 r²SCAN also started from low sites found there for Al, Zn, Mn and Ru. The guest replaces no atom, so a slow reaction with the film could end lower. A charge has values only if r²SCAN leaves no loose electron, hole or spin in the film in at least half of the cells, though the film's own bonds may take up or give a pair of electrons. A level under 0 or over the gap lies in a band. Two of the film's atoms count as bonded up to 0.33 Å over their covalent radii's sum, unless both are Si, Ge, B or P and they share two or more N, O or C neighbours. A bond is listed as broken or made only if their distance also changes by over 0.5 Å, and a metal's contacts with metals, Si or Ge aren't listed.", "stablest_charge_at_mid-gap": {"r²SCAN": "+1", "r²SCAN+rVV10": "+1", "PBEsol": "+1", "HSE06": "+1", "DD-PBE0": "+2"}, "its_mean_energy_of_solution_eV": {"from_its_crystal": {"r²SCAN": 2.62, "r²SCAN+rVV10": 2.55, "PBEsol": 3.12}, "from_the_free_atom": {"r²SCAN": -2.79, "r²SCAN+rVV10": -3.23, "PBEsol": -3.55, "HSE06": -2.53, "DD-PBE0": -2.59}}, "references'_moments_μB": {"the_free_atom": 3.0}, "mean_charge_levels_over_the_valence_edge_eV": {"r²SCAN": {"+3/+2": 0.27, "+2/+1": 1.65, "+1/0": 2.76, "0/−1": 2.83}, "r²SCAN+rVV10": {"+3/+2": 0.31, "+2/+1": 1.64, "+1/0": 2.74, "0/−1": 2.83}, "PBEsol": {"+3/+2": 0.66, "+2/+1": 1.29, "+1/−1": 2.27}, "HSE06": {"+3/+2": 0.95, "+2/+1": 2.5, "+1/0": 3.66, "0/−1": 3.82}, "DD-PBE0": {"+3/+2": 1.99, "+2/+1": 3.92, "+1/0": 5.14, "0/−1": 5.42}}, "methods_agree_on": {"the_stablest_charge": false, "the_sign_from_its_crystal": true, "the_sign_from_the_free_atom": true}, "by_charge": {"−1": {"mean_from_its_crystal_eV": {"r²SCAN": 3.72, "r²SCAN+rVV10": 3.74, "PBEsol": 3.87}, "mean_from_the_free_atom_eV": {"r²SCAN": -1.69, "r²SCAN+rVV10": -2.05, "PBEsol": -2.8, "HSE06": -0.62, "DD-PBE0": 0.14}, "r²SCAN_lowest_sites": {"cell 1": {"from_its_crystal_eV": 3.73, "charge_correction_in_that_eV": 0.19, "film's_bonds_changed": {"broken": {"Mg–O": 4}, "made": {"Mg–O": 1}}, "neighbours_Å": "O 2.11, O 2.14, Mg 2.52, Mg 2.55, Mg 2.67", "guest's_Bader_charge_e": -0.83, "cell's_moment_μB": 0, "highest_filled_level": {"over_the_film's_valence_edge_eV": 3.25, "share_on_the_guest": 0.82}, "atoms_within_3.6_Å_of_the_guest_xyz": "O -1.58 -0.44 -1.33; O 1.75 0.56 1.08; Mg -1.24 2.10 0.61; Mg -0.10 -1.44 2.10; Mg 0.25 -0.54 -2.60; Mg 2.97 -0.33 -0.19; O 2.24 -0.53 -2.06; Si 1.65 2.07 1.75; Si -2.60 0.79 -1.77; O 0.14 2.60 1.94; O -2.41 2.16 -0.95; O 0.28 1.37 -3.22"}, "cell 2": {"from_its_crystal_eV": 3.7, "charge_correction_in_that_eV": 0.25, "film's_bonds_changed": {"broken": {"Mg–O": 2, "Si–O": 2}, "made": {"Mg–O": 5}}, "neighbours_Å": "O 1.97, O 2.14, Si 2.24, Si 2.25, Mg 3.19", "guest's_Bader_charge_e": -0.62, "cell's_moment_μB": 0, "highest_filled_level": {"over_the_film's_valence_edge_eV": 2.09, "share_on_the_guest": 0.63}, "lowest_empty_level": {"over_the_film's_valence_edge_eV": 4.66, "share_on_the_guest": 0.42}, "atoms_within_3.6_Å_of_the_guest_xyz": "O -1.04 -0.04 1.68; O 0.83 0.81 -1.80; Si 2.07 -0.05 0.86; Si -0.16 -2.24 0.10; O -1.82 0.69 -2.12; O 2.56 1.42 0.42; Si -0.44 1.32 -2.62; Si -1.23 1.39 2.34; O 2.92 -1.01 -0.12; O -1.61 -2.62 -0.56; Mg -2.26 -1.25 -1.87; Mg 2.77 0.63 -1.54; O -0.13 -2.84 1.65; O -0.07 2.54 2.10; O 2.31 -0.29 2.50; O 0.89 -3.26 -0.72"}}}, "0": {"mean_from_its_crystal_eV": {"r²SCAN": 3.13, "r²SCAN+rVV10": 3.1, "PBEsol": 3.62}, "mean_from_the_free_atom_eV": {"r²SCAN": -2.28, "r²SCAN+rVV10": -2.69, "PBEsol": -3.05, "HSE06": -1.65, "DD-PBE0": -1.36}, "r²SCAN_lowest_sites": {"cell 1": {"from_its_crystal_eV": 2.85, "film's_bonds_changed": {"broken": {"Mg–O": 5}, "made": {"Mg–O": 3}}, "neighbours_Å": "O 1.99, O 2.09, Mg 2.63, Mg 2.66, Mg 3.33", "guest's_Bader_charge_e": -0.19, "cell's_moment_μB": 1.0, "guest's_Hirshfeld_moment_μB": 0.89, "highest_filled_level": {"over_the_film's_valence_edge_eV": 1.98, "share_on_the_guest": 0.82}, "lowest_empty_level": {"over_the_film's_valence_edge_eV": 3.13, "share_on_the_guest": 0.81}, "atoms_within_3.6_Å_of_the_guest_xyz": "O -1.65 -0.49 -0.99; O 1.75 0.54 0.99; Mg -1.17 2.28 0.58; Mg -0.03 -1.51 2.18; Mg 3.10 -0.40 -0.17; Si -2.55 0.73 -1.68; O 2.33 -0.58 -2.04; Si 1.71 2.04 1.72; O 0.21 2.57 1.92; O -2.36 2.14 -0.94; Mg 0.59 -0.67 -3.21; O 0.39 1.30 -3.27"}, "cell 2": {"from_its_crystal_eV": 3.41, "film's_bonds_changed": {"broken": {"Mg–O": 7}, "made": {"Mg–O": 6}}, "neighbours_Å": "O 2.09, O 2.21, Mg 3.08", "guest's_Bader_charge_e": 0.01, "cell's_moment_μB": 1.0, "guest's_Hirshfeld_moment_μB": 0.97, "highest_filled_level": {"over_the_film's_valence_edge_eV": 2.79, "share_on_the_guest": 0.82}, "lowest_empty_level": {"over_the_film's_valence_edge_eV": 3.91, "share_on_the_guest": 0.73}, "atoms_within_3.6_Å_of_the_guest_xyz": "O 0.37 -0.64 1.96; O -0.24 1.03 -1.94; Si -0.05 2.57 -1.29; Mg 0.45 1.18 2.69; Mg -1.20 -2.84 -0.02; Si -0.46 -1.93 2.38; O 1.43 2.79 -0.55; O -1.95 -1.91 1.70; O 2.24 1.69 1.83; O -1.37 3.02 -0.51; O -0.43 -2.82 -1.83; Si 2.68 2.10 0.34; O -1.93 -0.81 -2.70; Si -1.50 0.73 -2.99; O -1.27 2.48 2.16; O 3.38 0.96 -0.58; O 0.14 -3.24 1.53"}}}, "+1": {"mean_from_its_crystal_eV": {"r²SCAN": 2.62, "r²SCAN+rVV10": 2.55, "PBEsol": 3.12}, "mean_from_the_free_atom_eV": {"r²SCAN": -2.79, "r²SCAN+rVV10": -3.23, "PBEsol": -3.55, "HSE06": -2.53, "DD-PBE0": -2.59}, "r²SCAN_lowest_sites": {"cell 1": {"from_its_crystal_eV": 2.61, "charge_correction_in_that_eV": 0.24, "film's_bonds_changed": {"broken": {"Mg–O": 1}, "made": {"Mg–O": 1}}, "neighbours_Å": "O 2.19, O 2.21, O 2.27", "guest's_Bader_charge_e": 0.6, "cell's_moment_μB": 2.0, "guest's_Hirshfeld_moment_μB": 1.75, "highest_filled_level": {"over_the_film's_valence_edge_eV": 1.14, "share_on_the_guest": 0.83}, "lowest_empty_level": {"over_the_film's_valence_edge_eV": 2.95, "share_on_the_guest": 0.81}, "atoms_within_3.6_Å_of_the_guest_xyz": "O -1.40 -0.08 -1.67; O 1.92 1.02 0.35; O 0.88 -1.98 0.69; Mg 0.34 -0.11 -2.91; O 1.09 -0.08 2.79; Mg 0.28 -1.88 2.48; O 0.24 3.02 1.07; Si 1.78 2.51 1.05; Mg 3.18 0.07 -0.82; O -1.37 0.81 2.92; O -1.75 -1.97 2.11; Si -2.42 1.12 -2.26; Si 1.91 -2.96 -0.03; O 2.33 -0.16 -2.66"}, "cell 2": {"from_its_crystal_eV": 2.63, "charge_correction_in_that_eV": 0.15, "film's_bonds_changed": {"broken": {"Mg–O": 7}, "made": {"Mg–O": 7}}, "neighbours_Å": "O 2.03, O 2.07, O 2.12, Si 2.38, O 2.42", "guest's_Bader_charge_e": 0.42, "cell's_moment_μB": 0, "highest_filled_level": {"over_the_film's_valence_edge_eV": 1.29, "share_on_the_guest": 0.84}, "lowest_empty_level": {"over_the_film's_valence_edge_eV": 3.31, "share_on_the_guest": 0.65}, "atoms_within_3.6_Å_of_the_guest_xyz": "O -0.42 1.17 1.60; O -0.45 1.79 -0.94; O 0.85 -1.50 1.23; Si 0.96 1.37 -1.69; O 0.71 -0.17 -2.31; Mg 1.45 -0.01 2.37; O 2.44 1.62 -0.96; Si -1.32 0.49 2.78; Mg -0.42 3.05 0.71; O -2.53 -0.42 2.09; Mg -2.49 1.58 -1.52; Si 0.21 -2.91 1.66; O -1.24 -3.04 0.91; Si -0.54 -0.44 -3.39; O 3.18 0.50 1.44"}}}, "+2": {"mean_from_its_crystal_eV": {"r²SCAN": 3.21, "r²SCAN+rVV10": 3.11, "PBEsol": 3.73}, "mean_from_the_free_atom_eV": {"r²SCAN": -2.19, "r²SCAN+rVV10": -2.68, "PBEsol": -2.94, "HSE06": -2.24, "DD-PBE0": -2.59}, "r²SCAN_lowest_sites": {"cell 1": {"from_its_crystal_eV": 3.71, "charge_correction_in_that_eV": 0.94, "film's_bonds_changed": {"broken": {"Mg–O": 1}, "made": {"Mg–O": 2}}, "neighbours_Å": "O 2.19, O 2.23, O 2.31, O 2.34, O 2.44", "guest's_Bader_charge_e": 1.16, "cell's_moment_μB": 3.0, "guest's_Hirshfeld_moment_μB": 2.38, "highest_filled_level": {"over_the_film's_valence_edge_eV": -0.53, "share_on_the_guest": 0.77}, "lowest_empty_level": {"over_the_film's_valence_edge_eV": 1.21, "share_on_the_guest": 0.78}, "atoms_within_3.6_Å_of_the_guest_xyz": "O 1.94 0.97 -0.30; O 0.88 -2.05 0.12; O -1.11 0.66 1.91; O -1.15 -0.07 -2.04; O 1.24 -0.21 2.10; Mg 0.37 -2.06 1.97; O 0.33 2.95 0.44; O -1.66 -2.07 1.52; Si 0.11 0.47 3.04; Si 1.87 2.45 0.43; Mg -2.84 -0.57 1.75; Mg 3.28 0.01 -1.39; Mg 0.38 -0.15 -3.54"}, "cell 2": {"from_its_crystal_eV": 2.71, "charge_correction_in_that_eV": 0.47, "film's_bonds_changed": {"broken": {"Mg–O": 23, "Si–O": 1}, "made": {"Mg–O": 21, "Si–O": 1}}, "neighbours_Å": "O 1.97, O 1.97, O 2.13, O 2.21", "guest's_Bader_charge_e": 1.04, "cell's_moment_μB": 1.0, "guest's_Hirshfeld_moment_μB": 0.86, "highest_filled_level": {"over_the_film's_valence_edge_eV": 0.53, "share_on_the_guest": 0.67}, "lowest_empty_level": {"over_the_film's_valence_edge_eV": 1.7, "share_on_the_guest": 0.79}, "atoms_within_3.6_Å_of_the_guest_xyz": "O 0.54 1.17 1.49; O -0.40 -1.44 -1.29; O 0.32 1.43 -1.55; O -0.65 -1.78 1.13; Si -0.60 -2.68 -0.26; Mg -1.24 0.05 -2.48; Si 1.99 0.76 2.13; O 2.45 -0.78 1.76; O -2.61 1.64 -1.27; O 0.74 -0.68 -3.38; Mg -0.49 1.04 3.35"}}}, "+3": {"mean_from_its_crystal_eV": {"r²SCAN": 5.19, "r²SCAN+rVV10": 4.99, "PBEsol": 4.97}, "mean_from_the_free_atom_eV": {"r²SCAN": -0.22, "r²SCAN+rVV10": -0.8, "PBEsol": -1.7, "HSE06": -0.41, "DD-PBE0": -0.66}, "r²SCAN_lowest_sites": {"cell 1": {"from_its_crystal_eV": 5.26, "charge_correction_in_that_eV": 2.02, "film's_bonds_changed": {"broken": {"Mg–O": 7}, "made": {"Mg–O": 6}}, "neighbours_Å": "O 1.98, O 2.04, O 2.07, O 2.07, O 2.09, O 2.14", "guest's_Bader_charge_e": 1.41, "cell's_moment_μB": 0, "highest_filled_level": {"over_the_film's_valence_edge_eV": -1.12, "share_on_the_guest": 0.59}, "lowest_empty_level": {"over_the_film's_valence_edge_eV": 1.44, "share_on_the_guest": 0.61}, "atoms_within_3.6_Å_of_the_guest_xyz": "O 0.90 1.71 -0.42; O 1.66 -0.93 -0.73; O -0.36 -2.03 0.18; O -1.01 -0.12 -1.81; O -1.62 1.03 0.84; O 1.14 -0.10 1.81; Si 0.84 -2.35 -0.91; Mg 2.62 0.96 0.45; Si 0.02 3.04 -0.64; Si -0.16 -0.85 -3.00; Mg -0.35 0.40 3.10; Si -1.62 2.48 1.65; O 0.35 -2.36 -2.45; Si 2.38 -1.13 2.22; Si -1.63 -2.95 0.77; O -2.65 -1.91 1.41; Mg -3.35 0.00 1.26"}, "cell 2": {"from_its_crystal_eV": 5.12, "charge_correction_in_that_eV": 2.17, "film's_bonds_changed": {"broken": {"Mg–O": 12}, "made": {"Mg–O": 10}}, "neighbours_Å": "O 1.98, O 2.04, O 2.05, O 2.08, O 2.16, O 2.20", "guest's_Bader_charge_e": 1.38, "cell's_moment_μB": 0, "highest_filled_level": {"over_the_film's_valence_edge_eV": -1.04, "share_on_the_guest": 0.6}, "lowest_empty_level": {"over_the_film's_valence_edge_eV": 1.24, "share_on_the_guest": 0.6}, "atoms_within_3.6_Å_of_the_guest_xyz": "O -1.66 -0.57 0.91; O 0.63 -1.03 1.65; O 0.03 1.76 1.04; O 0.25 -1.86 -0.91; O 1.88 0.44 -0.98; O -1.62 1.17 -0.92; Si -2.63 0.50 0.15; Mg -0.18 0.73 2.91; Mg 2.15 -1.65 -1.50; Si -0.80 -3.06 -0.51; Si 2.20 -1.38 1.89; Si 0.75 3.18 0.54; Mg -1.32 -1.93 2.36; Mg 3.12 1.25 0.52; Si 2.10 1.02 -2.50; O 2.90 -1.98 0.48; O 2.85 0.14 2.16"}}}}, "doubts": ["Some of these results are doubtful; see the notes after them."], "notes_on_the_results": {"doubts": ["At charge 0 in cell 2, the film ends 0.31 eV lower in r²SCAN once the guest is taken out again, and that gain isn't counted.", "At charge +1 in cell 2, the film ends 0.34 eV lower in r²SCAN once the guest is taken out again, and that gain isn't counted.", "At charge +1, the cells' sites rank quite differently in PBEsol than in r²SCAN, so the mean there is probably too high, and its levels unsure."]}, "run_times": ["the guest's starting places, by geometry alone, 2 runs: 11 s each on 4 vCPUs (Intel Xeon).", "relaxations with a learned potential, and not DFT, 20 runs (111 atoms): 7 to 47 s each on one shared H100.", "relaxations at each charge, in r²SCAN at the searches' cutoff, in our DFT code, 2 runs (111 atoms): 245 to 318 s each on one H100.", "relaxations at each charge, in r²SCAN at the searches' cutoff, in our DFT code, 10 runs (111 atoms): 598 to 2,620 s each on 4 vCPUs (AMD EPYC 9755).", "single points in r²SCAN, then r²SCAN+rVV10, then PBEsol, with the search for lower states, in our DFT code, 12 runs (110 to 111 atoms): 44 to 397 s each on 8 vCPUs (AMD EPYC, AMD EPYC 9755).", "single points in HSE06, then DD-PBE0, with the search for lower states, in our DFT code, 2 runs (110 atoms): 12 s each on one H200.", "relaxations of the film with the guest taken out, in r²SCAN at the searches' cutoff, in our DFT code, 3 runs (110 atoms): 238 to 632 s each on 4 vCPUs (AMD EPYC 9755).", "single points in r²SCAN, with the search for lower states, in our DFT code, 3 runs (110 atoms): 132 to 230 s each on 8 vCPUs (AMD EPYC 9755).", "single points in HSE06, then DD-PBE0, with the search for lower states, in our DFT code, 10 runs (111 atoms): 30 to 50 s each on one H100.", "the free atom in r²SCAN, in our DFT code (1 atoms): 34 s on 8 vCPUs (AMD EPYC).", "the free atom in r²SCAN+rVV10, in our DFT code (1 atoms): 91 s on 8 vCPUs (Intel Xeon).", "the free atom in PBEsol, in our DFT code (1 atoms): 21 s on 8 vCPUs (AMD EPYC).", "the free atom in HSE06, in our DFT code (1 atoms): 59 s on 8 vCPUs (Intel Xeon).", "the free atom in DD-PBE0, in our DFT code (1 atoms): 83 s on 8 vCPUs (AMD EPYC).", "the guest's own crystal, relaxed in r²SCAN, in our DFT code (1 atoms): 12 s on 8 vCPUs (AMD EPYC).", "the guest's own crystal, relaxed in r²SCAN+rVV10, in our DFT code (1 atoms): 25 s on 8 vCPUs (Intel Xeon).", "the guest's own crystal, relaxed in PBEsol, in our DFT code (1 atoms): 13 s on 8 vCPUs (AMD EPYC)."]}